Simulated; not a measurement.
{"formula": "Fe2HfSn", "space_group": "Fm-3m", "property": "magnetocrystalline anisotropy and orbital moments", "method": {"name": "r²SCAN with spin–orbit coupling, in the projected form, by second variation, summed by tetrahedra", "program": "dft", "known_error": "On 20 ferromagnetic metals in our tests, given their measured structures and orders, it had the measured easy direction for 16 and the anisotropy constant within a factor of two for 10, but another order can reverse its sign. r²SCAN has no unique form for spins that can tilt. On 60 random magnets with small cells, in the DFT code but with smearing, older PAW data and coarser k-meshes, the spin–orbit part in its multicollinear form, which we trust less, differed from the projected form's by a median of 21%, and had the other sign for 6. In the projected form, second variation came within 10% of self-consistent runs for 56 of the 58 of those that had both."}, "notes": ["With so heavy an element, second variation can be a third off a self-consistent result.", "The anisotropy is for 0 K, and includes the dipolar energy. We haven't tested the orbital moments against measurements.", "The remaining notes are on the crystal's structure and ground state.", "r²SCAN puts the magnetic metals Cr, Fe and Co too low in energy beside many of their compounds, so one that has been made can seem unstable, most of all where that element is among its competing phases. r²SCAN puts grey tin, the reference for Sn, about 0.1 eV per atom too far below white tin, the metal (against the real difference in Mehl et al., arXiv:2010.07168). So a metal's formation energy can be about 0.1 eV too high for each Sn atom, as our fit to measured intermetallics also finds, with a wide scatter. That changes its energy above the hull only where elemental Sn is a competing phase.", "r²SCAN can give a metal moments that are too large, or that the real one lacks, and can choose the wrong order."], "caution": "The crystal's structure or ground state is in some doubt; see the notes after the results.", "structure": {"cell": {"a": 6.3}, "sites": [["Fe", "8c", 0.25, 0.25, 0.25], ["Hf", "4a", 0, 0, 0], ["Sn", "4b", 0.5, 0.5, 0.5]], "relaxed_in": "r²SCAN", "starting_structure": "a calculated one from the Open Quantum Materials Database"}, "values": {"anisotropy_constant_MJ_per_m3": 4.15, "anisotropy_energy_meV_per_magnetic_atom": 0.81, "easy_axis": "c", "direction_is_clear_of_the_k_point_error": true, "orbital_moments_μB": {"spins along c": {"Fe": 0.09}, "spins along a": {"Fe": 0.058}}}, "ground_state": {"method": "r²SCAN", "program": "dft", "energy_above_hull_meV_per_atom": 111, "magnetic_order": "antiferromagnetic"}, "notes_on_the_results": {"notes": ["In the calculated order, spins are opposed in 1/3 of the Fe–Fe pairs at 3.15 Å and in 2/3 at 4.45 Å. The real crystal's pattern can be another.", "Spin–orbit coupling is added to the collinear state by second variation. In r²SCAN the spin moments within atomic spheres are Fe ±2.17 μB.", "The easy axis is c. Spins at right angles to it, along a, cost 0.81 meV per magnetic atom more, so K = 4.15 MJ/m³, to within about 0.15 from the k-points and how they are summed. The order has less symmetry than the crystal, and this is for the domain whose spins are reversed by the shortest step along [011] and kept by that along [110].", "In meV per magnetic atom, the energy along a less that along c is made of +0.79 from spin–orbit coupling in second variation with smearing, +0.06 from removing the smearing and −0.04 from the dipolar fields between the atoms (without a sample's shape). Half the change in each element's spin–orbit energy is Fe +0.38, Hf +0.35, Sn +0.09. That splits what two elements cause together equally between them, and would add up to the first part if second order were exact.", "Orbital moments are means over a site's atoms, projected on orthogonalised (Löwdin) atomic orbitals, in second variation, and positive where parallel to the atom's spin.", "The dipolar part is summed over the spin density of the run without spin–orbit coupling. It leaves out each atom's field on itself, taking an atom to be all the points that lie nearest to it.", "In its projected form, r²SCAN sees the spin density only along the direction that is being tested, so a tilt of the spins away from that direction has no exchange field.", "The finest k-mesh has 3,456 points. The directions' energies are summed on it by tetrahedra, which have no smearing but converge more slowly with the k-mesh. The density, the spin and orbital moments and the elements' shares have a Gaussian smearing of 0.1 eV. The PAW data and the cutoff, of 561 eV, are the defaults of the DFT code.", "The remaining notes are on the crystal's structure and ground state.", "In its magnetic order, a distortion strains the crystal by up to 1.2%, which is averaged out in the structure that is given."]}, "run_times": {"this_property": ["r²SCAN single point (8 atoms, 432 k-points, spin-polarised): 23 s on 4 vCPUs (Intel Xeon).", "NumPy and SciPy, dipolar sum over the spin density: 4 s on 4 vCPUs (Intel Xeon).", "r²SCAN single point with force-theorem magnetic anisotropy, continued from the converged state (8 atoms, 432 k-points, 3,456-point k-mesh for the non-self-consistent bands, spin-polarised): 3.5 min on 4 vCPUs (Intel Xeon).", "Together these used 16 vCPU-minutes."]}}